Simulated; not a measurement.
{"formula": "CrZnAl2", "space_group": "P4/mmm", "property": "electric field gradients and quadrupole couplings", "method": {"name": "r²SCAN", "program": "dft", "known_error": "In our tests on 74 crystals, none a known magnet or with a U, 83 quadrupole couplings lay typically 10% from the measured ones, but small ones can be far off, and in four salts with nearly degenerate d orbitals Fe's Mössbauer splittings were mostly 1.6 to 3 times too large."}, "notes": ["The gradients are for atoms at rest. Vzz is the tensor's principal value of largest size. A coupling is the size of eQVzz/h, for the isotope's tabulated quadrupole moment Q (Stone, IAEA, INDC(NDS)-0833, 2021).", "The gradients are those of the magnetic state, whose order, uneven filling of the orbitals or slight distortion can give a site a gradient or an asymmetry that the structure's symmetry forbids. Where it makes a site's atoms differ, the largest is given. An NQR line leaves out the hyperfine field of that order, which would split it.", "The remaining notes are on the crystal's structure and ground state.", "r²SCAN puts the magnetic metals Cr, Fe and Co too low in energy beside many of their compounds, so one that has been made can seem unstable, most of all where that element is among its competing phases.", "r²SCAN can give a metal moments that are too large, or that the real one lacks, and can choose the wrong order."], "caution": "Some of these results are doubtful; see the notes after them.", "structure": {"cell": {"a": 3.906, "c": 3.788}, "sites": [["Cr", "1a", 0, 0, 0], ["Zn", "1c", 0.5, 0.5, 0], ["Al", "2e", 0, 0.5, 0.5]], "relaxed_in": "r²SCAN", "starting_structure": "a calculated one from the Alexandria database"}, "values": {"sites": {"Cr": {"Vzz_1e21_V_per_m2": -0.28, "asymmetry": 0.0, "isotope": "53Cr", "quadrupole_coupling_size_MHz": 1.02, "highest_NQR_line_MHz": 0.512}, "Zn": {"Vzz_1e21_V_per_m2": 2.08, "asymmetry": 0.0, "isotope": "67Zn", "quadrupole_coupling_size_MHz": 6.14, "highest_NQR_line_MHz": 1.84}, "Al": {"Vzz_1e21_V_per_m2": 1.47, "asymmetry": 0.4, "Vzz_axis": "at right angles to c", "isotope": "27Al", "quadrupole_coupling_size_MHz": 5.2, "highest_NQR_line_MHz": 1.52}}}, "ground_state": {"method": "r²SCAN", "program": "dft", "energy_above_hull_meV_per_atom": 31, "magnetic_order": "ferromagnetic"}, "notes_on_the_results": {"notes": ["By Löwdin's projections, Al's p orbital along the axis of Vzz holds 0.82 electrons, and the two across it 0.90 each on average. These counts move charge from anions to cations, so they compare only between sites with like neighbours, and to about 0.03 electron. In our tests an imbalance of under 0.2 electron followed the gradient poorly.", "At Cr and Zn, a coarser mesh of k-points may change the gradient by up to a quarter, or by 0.04 × 10²¹ V/m² where it is small."]}, "run_times": {"this_property": ["r²SCAN single point with electric field gradients, 2 runs (4 atoms, spin-polarised): 18 s (6,750 k-points) and 29 s (16,800 k-points) on 16 vCPUs (AMD EPYC).", "r²SCAN single point (4 atoms, 3,456 k-points, spin-polarised): 54 s on 4 vCPUs (Intel Xeon).", "Together these used 16 vCPU-minutes."]}}